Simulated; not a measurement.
{"formula": "ZrTiNb4", "space_group": "P2/m", "property": "Bader charges", "method": {"name": "r²SCAN, with Bader's analysis of the density", "program": "our DFT code", "known_error": "In our tests on over 100 crystals, our DFT code's and VASP's mean charges of an element differed by 0.01 e in the median, and by about 0.3 e at most, in perchlorates, where our DFT code's match a calculation with all the electrons."}, "notes": ["Sites are numbered by element in the order of the structure's list, and are given only where an element's atoms differ by 0.05 e or more.", "A Bader charge is not an oxidation state: in a salt it's usually smaller, and in an alloy it also counts how the atoms share the space.", "Our own script averages the atoms' charges, and gives any maximum of the density on a bond between two like atoms of a non-metal or metalloid to those atoms.", "Electrons between the atoms, as in an electride, count as an atom's unless the density has a maximum there."], "values": {"mean_charges_e": {"Zr": 0.73, "Ti": 0.85, "Nb": -0.4}, "charges_of_unlike_sites_e": {"Nb1": -0.37, "Nb2": -0.42}, "mean_basin_volumes_Å3": {"Zr": 16.9, "Ti": 13.2, "Nb": 20.5}}, "structure": {"cell": {"a": 4.65, "b": 4.828, "c": 5.333, "beta": 110.6}, "sites": [["Zr", "1a", 0, 0, 0], ["Ti", "1e", 0.5, 0.5, 0], ["Nb", "2m", 0.3343, 0, 0.6521], ["Nb", "2n", 0.1704, 0.5, 0.3564]], "relaxed_in": "r²SCAN", "starting_structure": "a calculated one from the Alexandria database"}, "ground_state": {"method": "r²SCAN", "program": "our DFT code", "energy_above_hull_meV_per_atom": 71, "magnetic_order": "none"}, "run_times": {"this_property": ["Our DFT code, r²SCAN single point with Bader charges (6 atoms, 720 k-points): 47 s on 4 vCPUs (Intel Xeon)."]}}